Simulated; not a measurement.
{"series": "A free film of Hf0.5Zr0.5O2 with faces that come from the fluorite cube's {100}, 6 layers of cations thick, at its crystal's own lattice, with 1 × (HF taken up) on each face of the cell", "what_changes": "the phase and its face", "about": "These values are gathered from the members' own records, and the series may have further members that aren't given here. A pair of members is compared in the methods that have both. The methods disagree on it if two put it in opposite orders, each by more than any stated margin, and it's otherwise too close to tell if one is within that margin. Signs are counted likewise. A percentage is null where the mean size is within the margin. Agreement between methods doesn't show that they're right.", "quantities": [{"quantity": "the mean surface energy of its two faces, against free HF at 0 K, in J/m²", "methods_and_checks": ["Single points, in VASP unless another code is named, on r²SCAN+rVV10 structures that the learned potential PET-MAD searched, at 0 K with static nuclei. One-shot HSE06 is HSE06's energy and levels on r²SCAN+rVV10's orbitals, without self-consistency. It hasn't been checked against measurements. A search with twice the effort, from another seed, found a lower form, by over 0.02 J/m², in 3 of 34 films with an ending or moved ions that keep their phase. The largest gain was 0.09 J/m², or 8% of their mean surface energy. The records give the forms so found, but a film with no such start may have missed as much."], "members": [{"member": "antipolar orthorhombic (Pbca), (100)", "note": "The bare film that its change counts from is only metastable, 0.36 J/m² over one that has left the phase, in r²SCAN+rVV10.", "r²SCAN+rVV10": 0.725, "r²SCAN": 0.541, "PBEsol": 0.492, "LDA": 0.51, "one-shot HSE06": 0.505, "HSE06": 0.5}, {"member": "monoclinic (P2₁/c), (001)", "r²SCAN+rVV10": 0.305, "r²SCAN": 0.137, "PBEsol": 0.152, "LDA": 0.157, "one-shot HSE06": 0.141, "HSE06": 0.138}, {"member": "monoclinic (P2₁/c), (010)", "r²SCAN+rVV10": 0.47, "r²SCAN": 0.306, "PBEsol": 0.312, "LDA": 0.32, "one-shot HSE06": 0.313, "HSE06": 0.31}, {"member": "monoclinic (P2₁/c), (100)", "r²SCAN+rVV10": 0.632, "r²SCAN": 0.464, "PBEsol": 0.423, "LDA": 0.449, "one-shot HSE06": 0.436, "HSE06": 0.43}, {"member": "non-polar orthorhombic (Pbcn), (100)", "note": "It was cut through a plane of cations, which left at least one face grooved or stepped, with its outer plane only partly filled. Its layers here are equal groups of cations in order of their heights as cut, and one may span two planes. It lies on another cut of the crystal than the one that breaks the fewest bonds, on which it ended higher or left its phase. Like films may lie on either cut, and a difference between them can be mainly due to that. The bare film that its change counts from lies on another cut of the crystal, so that change includes rearranging the film from one cut to the other. The bare film that its change counts from is only metastable, 0.41 J/m² over one that has left the phase, in r²SCAN+rVV10.", "r²SCAN+rVV10": 0.625, "r²SCAN": 0.445, "PBEsol": 0.344, "LDA": 0.412, "one-shot HSE06": 0.369, "HSE06": 0.362}, {"member": "polar orthorhombic (Pca2₁), (001)", "note": "It has left its phase, as it was cut, and its middle fits the monoclinic (P2₁/c) crystal."}, {"member": "polar orthorhombic (Pca2₁), (010)", "note": "The bare film that its change counts from is only metastable, 0.40 J/m² over one that has left the phase, in r²SCAN+rVV10.", "r²SCAN+rVV10": 0.691, "r²SCAN": 0.515, "PBEsol": 0.465, "LDA": 0.481, "one-shot HSE06": 0.488, "HSE06": 0.484}, {"member": "polar orthorhombic (Pca2₁), (100)", "note": "The bare film that its change counts from is only metastable, 0.04 J/m² over one that has left the phase, in r²SCAN+rVV10.", "r²SCAN+rVV10": 0.262, "r²SCAN": 0.088, "PBEsol": 0.089, "LDA": 0.071, "one-shot HSE06": 0.087, "HSE06": 0.084}, {"member": "tetragonal (P4₂/nmc), (001)", "note": "It has left its phase, as it was cut, and its middle fits the monoclinic (P2₁/c) crystal. The bare film that its change counts from is only metastable, 0.13 J/m² over one that has left the phase, in r²SCAN+rVV10."}, {"member": "tetragonal (P4₂/nmc), (110)", "note": "A film that we count as having left this phase is 0.65 J/m² lower in r²SCAN+rVV10. Any faces with which it leaves its phase are passed over, so its faces needn't be those that it has at other thicknesses. The bare film that its change counts from is only metastable, 0.64 J/m² over one that has left the phase, in r²SCAN+rVV10.", "r²SCAN+rVV10": 0.642, "r²SCAN": 0.456, "PBEsol": 0.476, "LDA": 0.523, "one-shot HSE06": 0.474, "HSE06": 0.47}], "agreement": {"margin": 0.02, "all methods": {"on_each_member's_sign": {"agree": 8, "disagree": 0}, "on_each_pair's_order": {"agree": 22, "disagree": 1, "too_close_to_tell": 5}}, "r²SCAN against r²SCAN+rVV10": {"on_each_member's_sign": {"agree": 8, "disagree": 0}, "on_each_pair's_order": {"agree": 25, "disagree": 0, "too_close_to_tell": 3}, "mean_difference": -0.175, "mean_absolute_difference_as_percent_of_the_mean_size": 32.2, "mean_absolute_difference_in_changes_between_members_as_percent_of_their_mean_size": 4.8}, "PBEsol against r²SCAN+rVV10": {"on_each_member's_sign": {"agree": 8, "disagree": 0}, "on_each_pair's_order": {"agree": 23, "disagree": 0, "too_close_to_tell": 5}, "mean_difference": -0.2, "mean_absolute_difference_as_percent_of_the_mean_size": 36.7, "mean_absolute_difference_in_changes_between_members_as_percent_of_their_mean_size": 26.1}, "LDA against r²SCAN+rVV10": {"on_each_member's_sign": {"agree": 8, "disagree": 0}, "on_each_pair's_order": {"agree": 23, "disagree": 1, "too_close_to_tell": 4}, "mean_difference": -0.179, "mean_absolute_difference_as_percent_of_the_mean_size": 32.8, "mean_absolute_difference_in_changes_between_members_as_percent_of_their_mean_size": 20.8}, "one-shot HSE06 against r²SCAN+rVV10": {"on_each_member's_sign": {"agree": 8, "disagree": 0}, "on_each_pair's_order": {"agree": 23, "disagree": 0, "too_close_to_tell": 5}, "mean_difference": -0.192, "mean_absolute_difference_as_percent_of_the_mean_size": 35.4, "mean_absolute_difference_in_changes_between_members_as_percent_of_their_mean_size": 19.3}, "HSE06 against r²SCAN+rVV10": {"on_each_member's_sign": {"agree": 8, "disagree": 0}, "on_each_pair's_order": {"agree": 23, "disagree": 0, "too_close_to_tell": 5}, "mean_difference": -0.197, "mean_absolute_difference_as_percent_of_the_mean_size": 36.2, "mean_absolute_difference_in_changes_between_members_as_percent_of_their_mean_size": 20.0}}}, {"quantity": "the film's energy over the compound's usual crystal, against free HF at 0 K, in meV per cation", "methods_and_checks": ["Single points, in VASP unless another code is named, on r²SCAN+rVV10 structures that the learned potential PET-MAD searched, at 0 K with static nuclei. One-shot HSE06 is HSE06's energy and levels on r²SCAN+rVV10's orbitals, without self-consistency. It hasn't been checked against measurements. A search with twice the effort, from another seed, found a lower form, by over 0.02 J/m², in 3 of 34 films with an ending or moved ions that keep their phase. The largest gain was 0.09 J/m², or 8% of their mean surface energy. The records give the forms so found, but a film with no such start may have missed as much."], "members": [{"member": "antipolar orthorhombic (Pbca), (100)", "note": "The bare film that its change counts from is only metastable, 0.36 J/m² over one that has left the phase, in r²SCAN+rVV10.", "r²SCAN+rVV10": 221.7, "r²SCAN": 190.3, "PBEsol": 176.6, "LDA": 167.6, "one-shot HSE06": 194.0, "HSE06": 193.4}, {"member": "monoclinic (P2₁/c), (001)", "r²SCAN+rVV10": 84.9, "r²SCAN": 38.4, "PBEsol": 42.2, "LDA": 43.8, "one-shot HSE06": 39.1, "HSE06": 38.2}, {"member": "monoclinic (P2₁/c), (010)", "r²SCAN+rVV10": 129.8, "r²SCAN": 84.7, "PBEsol": 86.2, "LDA": 88.3, "one-shot HSE06": 86.6, "HSE06": 85.7}, {"member": "monoclinic (P2₁/c), (100)", "r²SCAN+rVV10": 180.5, "r²SCAN": 132.4, "PBEsol": 120.8, "LDA": 128.2, "one-shot HSE06": 124.4, "HSE06": 122.7}, {"member": "non-polar orthorhombic (Pbcn), (100)", "note": "It was cut through a plane of cations, which left at least one face grooved or stepped, with its outer plane only partly filled. Its layers here are equal groups of cations in order of their heights as cut, and one may span two planes. It lies on another cut of the crystal than the one that breaks the fewest bonds, on which it ended higher or left its phase. Like films may lie on either cut, and a difference between them can be mainly due to that. The bare film that its change counts from lies on another cut of the crystal, so that change includes rearranging the film from one cut to the other. The bare film that its change counts from is only metastable, 0.41 J/m² over one that has left the phase, in r²SCAN+rVV10.", "r²SCAN+rVV10": 324.9, "r²SCAN": 244.7, "PBEsol": 252.2, "LDA": 321.6, "one-shot HSE06": 195.9, "HSE06": 195.9}, {"member": "polar orthorhombic (Pca2₁), (001)", "note": "It has left its phase, as it was cut, and its middle fits the monoclinic (P2₁/c) crystal.", "r²SCAN+rVV10": 112.1, "r²SCAN": 65.3, "PBEsol": 70.5, "LDA": 71.0, "one-shot HSE06": 64.3, "HSE06": 63.3}, {"member": "polar orthorhombic (Pca2₁), (010)", "note": "The bare film that its change counts from is only metastable, 0.40 J/m² over one that has left the phase, in r²SCAN+rVV10.", "r²SCAN+rVV10": 229.5, "r²SCAN": 197.0, "PBEsol": 183.7, "LDA": 176.3, "one-shot HSE06": 200.9, "HSE06": 200.1}, {"member": "polar orthorhombic (Pca2₁), (100)", "note": "The bare film that its change counts from is only metastable, 0.04 J/m² over one that has left the phase, in r²SCAN+rVV10.", "r²SCAN+rVV10": 108.1, "r²SCAN": 77.9, "PBEsol": 78.8, "LDA": 62.0, "one-shot HSE06": 89.1, "HSE06": 88.7}, {"member": "tetragonal (P4₂/nmc), (001)", "note": "It has left its phase, as it was cut, and its middle fits the monoclinic (P2₁/c) crystal. The bare film that its change counts from is only metastable, 0.13 J/m² over one that has left the phase, in r²SCAN+rVV10.", "r²SCAN+rVV10": 102.9, "r²SCAN": 63.1, "PBEsol": 56.7, "LDA": 35.1, "one-shot HSE06": 58.4, "HSE06": 57.6}, {"member": "tetragonal (P4₂/nmc), (110)", "note": "A film that we count as having left this phase is 0.65 J/m² lower in r²SCAN+rVV10. Any faces with which it leaves its phase are passed over, so its faces needn't be those that it has at other thicknesses. The bare film that its change counts from is only metastable, 0.64 J/m² over one that has left the phase, in r²SCAN+rVV10.", "r²SCAN+rVV10": 269.9, "r²SCAN": 238.5, "PBEsol": 236.5, "LDA": 227.4, "one-shot HSE06": 255.1, "HSE06": 253.1}], "agreement": {"margin": 3.0, "all methods": {"on_each_member's_sign": {"agree": 10, "disagree": 0}, "on_each_pair's_order": {"agree": 38, "disagree": 4, "too_close_to_tell": 3}}, "r²SCAN against r²SCAN+rVV10": {"on_each_member's_sign": {"agree": 10, "disagree": 0}, "on_each_pair's_order": {"agree": 43, "disagree": 1, "too_close_to_tell": 1}, "mean_difference": -43.2, "mean_absolute_difference_as_percent_of_the_mean_size": 24.5, "mean_absolute_difference_in_changes_between_members_as_percent_of_their_mean_size": 16.0}, "PBEsol against r²SCAN+rVV10": {"on_each_member's_sign": {"agree": 10, "disagree": 0}, "on_each_pair's_order": {"agree": 44, "disagree": 1}, "mean_difference": -46.0, "mean_absolute_difference_as_percent_of_the_mean_size": 26.1, "mean_absolute_difference_in_changes_between_members_as_percent_of_their_mean_size": 14.1}, "LDA against r²SCAN+rVV10": {"on_each_member's_sign": {"agree": 10, "disagree": 0}, "on_each_pair's_order": {"agree": 44, "disagree": 1}, "mean_difference": -44.3, "mean_absolute_difference_as_percent_of_the_mean_size": 25.1, "mean_absolute_difference_in_changes_between_members_as_percent_of_their_mean_size": 17.8}, "one-shot HSE06 against r²SCAN+rVV10": {"on_each_member's_sign": {"agree": 10, "disagree": 0}, "on_each_pair's_order": {"agree": 40, "disagree": 3, "too_close_to_tell": 2}, "mean_difference": -45.6, "mean_absolute_difference_as_percent_of_the_mean_size": 25.9, "mean_absolute_difference_in_changes_between_members_as_percent_of_their_mean_size": 33.4}, "HSE06 against r²SCAN+rVV10": {"on_each_member's_sign": {"agree": 10, "disagree": 0}, "on_each_pair's_order": {"agree": 40, "disagree": 3, "too_close_to_tell": 2}, "mean_difference": -46.6, "mean_absolute_difference_as_percent_of_the_mean_size": 26.4, "mean_absolute_difference_in_changes_between_members_as_percent_of_their_mean_size": 33.2}}}, {"quantity": "the film's gap, in eV", "methods_and_checks": ["Single points, in VASP unless another code is named, on r²SCAN+rVV10 structures that the learned potential PET-MAD searched, at 0 K with static nuclei. One-shot HSE06 is HSE06's energy and levels on r²SCAN+rVV10's orbitals, without self-consistency. The crystals' ionisation energies in HSE06, one-shot or self-consistent, against 9 from photoemission on oxides and GaN: 7% off on average (our mark is 10%), and 3 are too large in size; the changes between them are 71% off (mark 50%), and 24 of 27 go the right way. This missed our marks. A search with twice the effort, from another seed, found a lower form, by over 0.02 J/m², in 3 of 34 films with an ending or moved ions that keep their phase. The largest gain was 0.09 J/m², or 8% of their mean surface energy. The records give the forms so found, but a film with no such start may have missed as much. With hydrogen on the faces, the levels depend on which of several nearly tied arrangements is lowest. In 33 of our first 94 watered films with several forms, those within 0.1 eV of each other differed by over 0.5 eV in the vacuum's step, and by up to 1.9 eV, or 30% of an ionisation energy. One-shot gaps are wider than self-consistent ones by 10% in TiO2, 32% in CeO2, and within 5% of them in our other compounds that had both."], "members": [{"member": "antipolar orthorhombic (Pbca), (100)", "note": "The bare film that its change counts from is only metastable, 0.36 J/m² over one that has left the phase, in r²SCAN+rVV10.", "r²SCAN+rVV10": 4.48, "one-shot HSE06": 5.74, "HSE06": 5.63}, {"member": "monoclinic (P2₁/c), (001)", "r²SCAN+rVV10": 4.44, "one-shot HSE06": 5.65, "HSE06": 5.55}, {"member": "monoclinic (P2₁/c), (010)", "r²SCAN+rVV10": 4.46, "one-shot HSE06": 5.67, "HSE06": 5.56}, {"member": "monoclinic (P2₁/c), (100)", "r²SCAN+rVV10": 4.4, "one-shot HSE06": 5.6, "HSE06": 5.5}, {"member": "non-polar orthorhombic (Pbcn), (100)", "note": "It was cut through a plane of cations, which left at least one face grooved or stepped, with its outer plane only partly filled. Its layers here are equal groups of cations in order of their heights as cut, and one may span two planes. It lies on another cut of the crystal than the one that breaks the fewest bonds, on which it ended higher or left its phase. Like films may lie on either cut, and a difference between them can be mainly due to that. The bare film that its change counts from lies on another cut of the crystal, so that change includes rearranging the film from one cut to the other. The bare film that its change counts from is only metastable, 0.41 J/m² over one that has left the phase, in r²SCAN+rVV10.", "r²SCAN+rVV10": 4.99, "one-shot HSE06": 6.25, "HSE06": 6.15}, {"member": "polar orthorhombic (Pca2₁), (001)", "note": "It has left its phase, as it was cut, and its middle fits the monoclinic (P2₁/c) crystal.", "r²SCAN+rVV10": 4.51, "one-shot HSE06": 5.72, "HSE06": 5.62}, {"member": "polar orthorhombic (Pca2₁), (010)", "note": "The bare film that its change counts from is only metastable, 0.40 J/m² over one that has left the phase, in r²SCAN+rVV10.", "r²SCAN+rVV10": 4.53, "one-shot HSE06": 5.78, "HSE06": 5.68}, {"member": "polar orthorhombic (Pca2₁), (100)", "note": "The bare film that its change counts from is only metastable, 0.04 J/m² over one that has left the phase, in r²SCAN+rVV10.", "r²SCAN+rVV10": 4.44, "one-shot HSE06": 5.7, "HSE06": 5.59}, {"member": "tetragonal (P4₂/nmc), (001)", "note": "It has left its phase, as it was cut, and its middle fits the monoclinic (P2₁/c) crystal. The bare film that its change counts from is only metastable, 0.13 J/m² over one that has left the phase, in r²SCAN+rVV10.", "r²SCAN+rVV10": 4.63, "one-shot HSE06": 5.88, "HSE06": 5.77}, {"member": "tetragonal (P4₂/nmc), (110)", "note": "A film that we count as having left this phase is 0.65 J/m² lower in r²SCAN+rVV10. Any faces with which it leaves its phase are passed over, so its faces needn't be those that it has at other thicknesses. The bare film that its change counts from is only metastable, 0.64 J/m² over one that has left the phase, in r²SCAN+rVV10.", "r²SCAN+rVV10": 4.27, "one-shot HSE06": 5.56, "HSE06": 5.42}], "agreement": {"margin": 0.05, "all methods": {"on_each_member's_sign": {"agree": 10, "disagree": 0}, "on_each_pair's_order": {"agree": 31, "disagree": 0, "too_close_to_tell": 14}}, "one-shot HSE06 against r²SCAN+rVV10": {"on_each_member's_sign": {"agree": 10, "disagree": 0}, "on_each_pair's_order": {"agree": 31, "disagree": 0, "too_close_to_tell": 14}, "mean_difference": 1.24, "mean_absolute_difference_as_percent_of_the_mean_size": 27.5, "mean_absolute_difference_in_changes_between_members_as_percent_of_their_mean_size": 17.8}, "HSE06 against r²SCAN+rVV10": {"on_each_member's_sign": {"agree": 10, "disagree": 0}, "on_each_pair's_order": {"agree": 32, "disagree": 0, "too_close_to_tell": 13}, "mean_difference": 1.13, "mean_absolute_difference_as_percent_of_the_mean_size": 25.1, "mean_absolute_difference_in_changes_between_members_as_percent_of_their_mean_size": 13.9}}}, {"quantity": "the crystal's ionisation energy through the film's faces, as their mean, in eV", "methods_and_checks": ["Single points, in VASP unless another code is named, on r²SCAN+rVV10 structures that the learned potential PET-MAD searched, at 0 K with static nuclei. One-shot HSE06 is HSE06's energy and levels on r²SCAN+rVV10's orbitals, without self-consistency. The crystals' ionisation energies in HSE06, one-shot or self-consistent, against 9 from photoemission on oxides and GaN: 7% off on average (our mark is 10%), and 3 are too large in size; the changes between them are 71% off (mark 50%), and 24 of 27 go the right way. This missed our marks. A search with twice the effort, from another seed, found a lower form, by over 0.02 J/m², in 3 of 34 films with an ending or moved ions that keep their phase. The largest gain was 0.09 J/m², or 8% of their mean surface energy. The records give the forms so found, but a film with no such start may have missed as much. With hydrogen on the faces, the levels depend on which of several nearly tied arrangements is lowest. In 33 of our first 94 watered films with several forms, those within 0.1 eV of each other differed by over 0.5 eV in the vacuum's step, and by up to 1.9 eV, or 30% of an ionisation energy. One-shot gaps are wider than self-consistent ones by 10% in TiO2, 32% in CeO2, and within 5% of them in our other compounds that had both."], "members": [{"member": "antipolar orthorhombic (Pbca), (100)", "note": "The bare film that its change counts from is only metastable, 0.36 J/m² over one that has left the phase, in r²SCAN+rVV10.", "r²SCAN+rVV10": 8.24, "one-shot HSE06": 9.0, "HSE06": 9.05}, {"member": "monoclinic (P2₁/c), (001)", "r²SCAN+rVV10": 7.83, "one-shot HSE06": 8.56, "HSE06": 8.57}, {"member": "monoclinic (P2₁/c), (010)", "r²SCAN+rVV10": 7.84, "one-shot HSE06": 8.57, "HSE06": 8.59}, {"member": "monoclinic (P2₁/c), (100)", "r²SCAN+rVV10": 8.28, "one-shot HSE06": 9.02, "HSE06": 9.08}, {"member": "non-polar orthorhombic (Pbcn), (100)", "note": "It was cut through a plane of cations, which left at least one face grooved or stepped, with its outer plane only partly filled. Its layers here are equal groups of cations in order of their heights as cut, and one may span two planes. It lies on another cut of the crystal than the one that breaks the fewest bonds, on which it ended higher or left its phase. Like films may lie on either cut, and a difference between them can be mainly due to that. The bare film that its change counts from lies on another cut of the crystal, so that change includes rearranging the film from one cut to the other. The bare film that its change counts from is only metastable, 0.41 J/m² over one that has left the phase, in r²SCAN+rVV10.", "r²SCAN+rVV10": 8.62, "one-shot HSE06": 9.37, "HSE06": 9.43}, {"member": "polar orthorhombic (Pca2₁), (001)", "note": "It has left its phase, as it was cut, and its middle fits the monoclinic (P2₁/c) crystal."}, {"member": "polar orthorhombic (Pca2₁), (010)", "note": "The bare film that its change counts from is only metastable, 0.40 J/m² over one that has left the phase, in r²SCAN+rVV10.", "r²SCAN+rVV10": 8.15, "one-shot HSE06": 8.9, "HSE06": 8.95}, {"member": "polar orthorhombic (Pca2₁), (100)", "note": "The bare film that its change counts from is only metastable, 0.04 J/m² over one that has left the phase, in r²SCAN+rVV10.", "r²SCAN+rVV10": 8.02, "one-shot HSE06": 8.77, "HSE06": 8.79}, {"member": "tetragonal (P4₂/nmc), (001)", "note": "It has left its phase, as it was cut, and its middle fits the monoclinic (P2₁/c) crystal. The bare film that its change counts from is only metastable, 0.13 J/m² over one that has left the phase, in r²SCAN+rVV10."}, {"member": "tetragonal (P4₂/nmc), (110)", "note": "A film that we count as having left this phase is 0.65 J/m² lower in r²SCAN+rVV10. Any faces with which it leaves its phase are passed over, so its faces needn't be those that it has at other thicknesses. The bare film that its change counts from is only metastable, 0.64 J/m² over one that has left the phase, in r²SCAN+rVV10.", "r²SCAN+rVV10": 8.13, "one-shot HSE06": 8.84, "HSE06": 8.88}], "agreement": {"margin": 0.05, "all methods": {"on_each_member's_sign": {"agree": 8, "disagree": 0}, "on_each_pair's_order": {"agree": 25, "disagree": 0, "too_close_to_tell": 3}}, "one-shot HSE06 against r²SCAN+rVV10": {"on_each_member's_sign": {"agree": 8, "disagree": 0}, "on_each_pair's_order": {"agree": 25, "disagree": 0, "too_close_to_tell": 3}, "mean_difference": 0.74, "mean_absolute_difference_as_percent_of_the_mean_size": 9.1, "mean_absolute_difference_in_changes_between_members_as_percent_of_their_mean_size": 6.2}, "HSE06 against r²SCAN+rVV10": {"on_each_member's_sign": {"agree": 8, "disagree": 0}, "on_each_pair's_order": {"agree": 25, "disagree": 0, "too_close_to_tell": 3}, "mean_difference": 0.779, "mean_absolute_difference_as_percent_of_the_mean_size": 9.6, "mean_absolute_difference_in_changes_between_members_as_percent_of_their_mean_size": 11.5}}}, {"quantity": "the energy of the change from the bare film, against free HF at 0 K, in eV for each (HF taken up)", "methods_and_checks": ["Single points, in VASP unless another code is named, on r²SCAN+rVV10 structures that the learned potential PET-MAD searched, at 0 K with static nuclei. One-shot HSE06 is HSE06's energy and levels on r²SCAN+rVV10's orbitals, without self-consistency. It hasn't been checked against measurements. A search with twice the effort, from another seed, found a lower form, by over 0.02 J/m², in 3 of 34 films with an ending or moved ions that keep their phase. The largest gain was 0.09 J/m², or 8% of their mean surface energy. The records give the forms so found, but a film with no such start may have missed as much."], "members": [{"member": "antipolar orthorhombic (Pbca), (100)", "note": "The bare film that its change counts from is only metastable, 0.36 J/m² over one that has left the phase, in r²SCAN+rVV10.", "r²SCAN+rVV10": -2.498, "r²SCAN": -2.39, "PBEsol": -2.214, "LDA": -2.551, "one-shot HSE06": -2.224, "HSE06": -2.223}, {"member": "monoclinic (P2₁/c), (001)", "r²SCAN+rVV10": -2.688, "r²SCAN": -2.544, "PBEsol": -2.436, "LDA": -2.903, "one-shot HSE06": -2.328, "HSE06": -2.329}, {"member": "monoclinic (P2₁/c), (010)", "r²SCAN+rVV10": -2.019, "r²SCAN": -1.92, "PBEsol": -1.797, "LDA": -2.201, "one-shot HSE06": -1.728, "HSE06": -1.732}, {"member": "monoclinic (P2₁/c), (100)", "r²SCAN+rVV10": -2.452, "r²SCAN": -2.349, "PBEsol": -2.181, "LDA": -2.515, "one-shot HSE06": -2.195, "HSE06": -2.2}, {"member": "non-polar orthorhombic (Pbcn), (100)", "note": "It was cut through a plane of cations, which left at least one face grooved or stepped, with its outer plane only partly filled. Its layers here are equal groups of cations in order of their heights as cut, and one may span two planes. It lies on another cut of the crystal than the one that breaks the fewest bonds, on which it ended higher or left its phase. Like films may lie on either cut, and a difference between them can be mainly due to that. The bare film that its change counts from lies on another cut of the crystal, so that change includes rearranging the film from one cut to the other. The bare film that its change counts from is only metastable, 0.41 J/m² over one that has left the phase, in r²SCAN+rVV10.", "r²SCAN+rVV10": -3.022, "r²SCAN": -2.943, "PBEsol": -2.805, "LDA": -3.049, "one-shot HSE06": -2.81, "HSE06": -2.81}, {"member": "polar orthorhombic (Pca2₁), (010)", "note": "The bare film that its change counts from is only metastable, 0.40 J/m² over one that has left the phase, in r²SCAN+rVV10.", "r²SCAN+rVV10": -2.505, "r²SCAN": -2.397, "PBEsol": -2.221, "LDA": -2.558, "one-shot HSE06": -2.23, "HSE06": -2.23}, {"member": "polar orthorhombic (Pca2₁), (100)", "note": "The bare film that its change counts from is only metastable, 0.04 J/m² over one that has left the phase, in r²SCAN+rVV10.", "r²SCAN+rVV10": -2.566, "r²SCAN": -2.41, "PBEsol": -2.316, "LDA": -2.788, "one-shot HSE06": -2.172, "HSE06": -2.173}, {"member": "tetragonal (P4₂/nmc), (001)", "note": "It has left its phase, as it was cut, and its middle fits the monoclinic (P2₁/c) crystal. The bare film that its change counts from is only metastable, 0.13 J/m² over one that has left the phase, in r²SCAN+rVV10.", "r²SCAN+rVV10": -2.674, "r²SCAN": -2.586, "PBEsol": -2.531, "LDA": -3.022, "one-shot HSE06": -2.479, "HSE06": -2.478}, {"member": "tetragonal (P4₂/nmc), (110)", "note": "A film that we count as having left this phase is 0.65 J/m² lower in r²SCAN+rVV10. Any faces with which it leaves its phase are passed over, so its faces needn't be those that it has at other thicknesses. The bare film that its change counts from is only metastable, 0.64 J/m² over one that has left the phase, in r²SCAN+rVV10.", "r²SCAN+rVV10": -2.539, "r²SCAN": -2.396, "PBEsol": -2.27, "LDA": -2.726, "one-shot HSE06": -2.192, "HSE06": -2.194}], "agreement": {"margin": 0.03, "all methods": {"on_each_member's_sign": {"agree": 9, "disagree": 0}, "on_each_pair's_order": {"agree": 24, "disagree": 4, "too_close_to_tell": 8}}, "r²SCAN against r²SCAN+rVV10": {"on_each_member's_sign": {"agree": 9, "disagree": 0}, "on_each_pair's_order": {"agree": 29, "disagree": 0, "too_close_to_tell": 7}, "mean_difference": 0.114, "mean_absolute_difference_as_percent_of_the_mean_size": 4.5, "mean_absolute_difference_in_changes_between_members_as_percent_of_their_mean_size": 11.1}, "PBEsol against r²SCAN+rVV10": {"on_each_member's_sign": {"agree": 9, "disagree": 0}, "on_each_pair's_order": {"agree": 33, "disagree": 0, "too_close_to_tell": 3}, "mean_difference": 0.244, "mean_absolute_difference_as_percent_of_the_mean_size": 9.5, "mean_absolute_difference_in_changes_between_members_as_percent_of_their_mean_size": 17.2}, "LDA against r²SCAN+rVV10": {"on_each_member's_sign": {"agree": 9, "disagree": 0}, "on_each_pair's_order": {"agree": 32, "disagree": 0, "too_close_to_tell": 4}, "mean_difference": -0.15, "mean_absolute_difference_as_percent_of_the_mean_size": 5.9, "mean_absolute_difference_in_changes_between_members_as_percent_of_their_mean_size": 43.6}, "one-shot HSE06 against r²SCAN+rVV10": {"on_each_member's_sign": {"agree": 9, "disagree": 0}, "on_each_pair's_order": {"agree": 26, "disagree": 4, "too_close_to_tell": 6}, "mean_difference": 0.289, "mean_absolute_difference_as_percent_of_the_mean_size": 11.3, "mean_absolute_difference_in_changes_between_members_as_percent_of_their_mean_size": 28.0}, "HSE06 against r²SCAN+rVV10": {"on_each_member's_sign": {"agree": 9, "disagree": 0}, "on_each_pair's_order": {"agree": 25, "disagree": 3, "too_close_to_tell": 8}, "mean_difference": 0.288, "mean_absolute_difference_as_percent_of_the_mean_size": 11.3, "mean_absolute_difference_in_changes_between_members_as_percent_of_their_mean_size": 27.8}}}, {"quantity": "the mean surface stress, in N/m", "methods_and_checks": ["Single points, in VASP unless another code is named, on r²SCAN+rVV10 structures that the learned potential PET-MAD searched, at 0 K with static nuclei. One-shot HSE06 is HSE06's energy and levels on r²SCAN+rVV10's orbitals, without self-consistency. It hasn't been checked against measurements. A search with twice the effort, from another seed, found a lower form, by over 0.02 J/m², in 3 of 34 films with an ending or moved ions that keep their phase. The largest gain was 0.09 J/m², or 8% of their mean surface energy. The records give the forms so found, but a film with no such start may have missed as much."], "members": [{"member": "antipolar orthorhombic (Pbca), (100)", "note": "The bare film that its change counts from is only metastable, 0.36 J/m² over one that has left the phase, in r²SCAN+rVV10.", "r²SCAN+rVV10": -1.17}, {"member": "monoclinic (P2₁/c), (001)", "r²SCAN+rVV10": 1.38}, {"member": "monoclinic (P2₁/c), (010)", "r²SCAN+rVV10": 1.26}, {"member": "monoclinic (P2₁/c), (100)", "r²SCAN+rVV10": 0.08}, {"member": "non-polar orthorhombic (Pbcn), (100)", "note": "It was cut through a plane of cations, which left at least one face grooved or stepped, with its outer plane only partly filled. Its layers here are equal groups of cations in order of their heights as cut, and one may span two planes. It lies on another cut of the crystal than the one that breaks the fewest bonds, on which it ended higher or left its phase. Like films may lie on either cut, and a difference between them can be mainly due to that. The bare film that its change counts from lies on another cut of the crystal, so that change includes rearranging the film from one cut to the other. The bare film that its change counts from is only metastable, 0.41 J/m² over one that has left the phase, in r²SCAN+rVV10.", "r²SCAN+rVV10": -0.21}, {"member": "polar orthorhombic (Pca2₁), (001)", "note": "It has left its phase, as it was cut, and its middle fits the monoclinic (P2₁/c) crystal."}, {"member": "polar orthorhombic (Pca2₁), (010)", "note": "The bare film that its change counts from is only metastable, 0.40 J/m² over one that has left the phase, in r²SCAN+rVV10.", "r²SCAN+rVV10": -0.9}, {"member": "polar orthorhombic (Pca2₁), (100)", "note": "The bare film that its change counts from is only metastable, 0.04 J/m² over one that has left the phase, in r²SCAN+rVV10.", "r²SCAN+rVV10": 0.06}, {"member": "tetragonal (P4₂/nmc), (001)", "note": "It has left its phase, as it was cut, and its middle fits the monoclinic (P2₁/c) crystal. The bare film that its change counts from is only metastable, 0.13 J/m² over one that has left the phase, in r²SCAN+rVV10."}, {"member": "tetragonal (P4₂/nmc), (110)", "note": "A film that we count as having left this phase is 0.65 J/m² lower in r²SCAN+rVV10. Any faces with which it leaves its phase are passed over, so its faces needn't be those that it has at other thicknesses. The bare film that its change counts from is only metastable, 0.64 J/m² over one that has left the phase, in r²SCAN+rVV10.", "r²SCAN+rVV10": 2.85}]}, {"quantity": "the vacuum's level beside the polarisation's negative face, over that beside its positive one, in eV", "methods_and_checks": ["Single points, in VASP unless another code is named, on r²SCAN+rVV10 structures that the learned potential PET-MAD searched, at 0 K with static nuclei. One-shot HSE06 is HSE06's energy and levels on r²SCAN+rVV10's orbitals, without self-consistency. It hasn't been checked against measurements. A search with twice the effort, from another seed, found a lower form, by over 0.02 J/m², in 3 of 34 films with an ending or moved ions that keep their phase. The largest gain was 0.09 J/m², or 8% of their mean surface energy. The records give the forms so found, but a film with no such start may have missed as much. With hydrogen on the faces, the levels depend on which of several nearly tied arrangements is lowest. In 33 of our first 94 watered films with several forms, those within 0.1 eV of each other differed by over 0.5 eV in the vacuum's step, and by up to 1.9 eV, or 30% of an ionisation energy."], "members": [{"member": "polar orthorhombic (Pca2₁), (001)", "note": "It has left its phase, as it was cut, and its middle fits the monoclinic (P2₁/c) crystal.", "r²SCAN+rVV10": 0.36, "r²SCAN": 0.36, "PBEsol": 0.34, "LDA": 0.33}, {"member": "polar orthorhombic (Pca2₁), (100)", "note": "The bare film that its change counts from is only metastable, 0.04 J/m² over one that has left the phase, in r²SCAN+rVV10.", "r²SCAN+rVV10": 0.22, "r²SCAN": 0.22, "PBEsol": 0.2, "LDA": 0.19}], "agreement": {"margin": 0.05, "all methods": {"on_each_member's_sign": {"agree": 2, "disagree": 0}, "on_each_pair's_order": {"agree": 1, "disagree": 0}}, "r²SCAN against r²SCAN+rVV10": {"on_each_member's_sign": {"agree": 2, "disagree": 0}, "on_each_pair's_order": {"agree": 1, "disagree": 0}, "mean_difference": 0.0, "mean_absolute_difference_as_percent_of_the_mean_size": 0.0, "mean_absolute_difference_in_changes_between_members_as_percent_of_their_mean_size": 0.0}, "PBEsol against r²SCAN+rVV10": {"on_each_member's_sign": {"agree": 2, "disagree": 0}, "on_each_pair's_order": {"agree": 1, "disagree": 0}, "mean_difference": -0.02, "mean_absolute_difference_as_percent_of_the_mean_size": 6.9, "mean_absolute_difference_in_changes_between_members_as_percent_of_their_mean_size": 0.0}, "LDA against r²SCAN+rVV10": {"on_each_member's_sign": {"agree": 2, "disagree": 0}, "on_each_pair's_order": {"agree": 1, "disagree": 0}, "mean_difference": -0.03, "mean_absolute_difference_as_percent_of_the_mean_size": 10.3, "mean_absolute_difference_in_changes_between_members_as_percent_of_their_mean_size": 0.0}}}, {"quantity": "the polar shift in the film's middle, as a percentage of the crystal's", "methods_and_checks": ["Single points, in VASP unless another code is named, on r²SCAN+rVV10 structures that the learned potential PET-MAD searched, at 0 K with static nuclei. One-shot HSE06 is HSE06's energy and levels on r²SCAN+rVV10's orbitals, without self-consistency. It hasn't been checked against measurements. A search with twice the effort, from another seed, found a lower form, by over 0.02 J/m², in 3 of 34 films with an ending or moved ions that keep their phase. The largest gain was 0.09 J/m², or 8% of their mean surface energy. The records give the forms so found, but a film with no such start may have missed as much. With hydrogen on the faces, the levels depend on which of several nearly tied arrangements is lowest. In 33 of our first 94 watered films with several forms, those within 0.1 eV of each other differed by over 0.5 eV in the vacuum's step, and by up to 1.9 eV, or 30% of an ionisation energy."], "members": [{"member": "polar orthorhombic (Pca2₁), (001)", "note": "It has left its phase, as it was cut, and its middle fits the monoclinic (P2₁/c) crystal."}, {"member": "polar orthorhombic (Pca2₁), (010)", "note": "The bare film that its change counts from is only metastable, 0.40 J/m² over one that has left the phase, in r²SCAN+rVV10.", "r²SCAN+rVV10": 104.0}, {"member": "polar orthorhombic (Pca2₁), (100)", "note": "The bare film that its change counts from is only metastable, 0.04 J/m² over one that has left the phase, in r²SCAN+rVV10.", "r²SCAN+rVV10": 97.0}]}]}